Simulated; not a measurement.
{"material": "amorphous SiO₂/largely crystalline HfO₂ with an oxide layer of 75% Li and 25% Ba", "family": "dipole layers between amorphous silica and largely crystalline hafnia", "design": {"dopant": "Li", "codopant": "Ba", "share": 25}, "added_cations_1e14_per_cm2": {"Ba": 1.81, "Li": 5.44}, "method": "Learned potentials made this structure. NEP89 quenched the two films, and PET-MAD relaxed them, and then, with every mass set to 25 u, melted the middle of the stack at 5000 K, held it at 3200 K for 4.5 ps, cooled it to 1400 K in 9 ps and then to 100 K, and relaxed it. r²SCAN at 500 eV (PAW, Γ point, dipole correction) then relaxed it for up to 12 steps, towards 0.12 eV/Å. Atoms tagged 0 stayed where the potentials put them, and those tagged 2 moved as one body. The undoped stacks' and crystalline oxides' values were calculated beforehand in the DFT code, with the same PAW files. A threshold shift is the vacuum step of a blank, which is the same stack with a layer of HfO₂, less this stack's.", "check_against_measurements": "This method missed its check: for six elements, differences between mean shifts were 0.32 V off, where 0.25 was allowed and predicting no change gives 0.44. That supports a large change's direction, and not its size. The other quantities are unchecked. No measured shift was compared for Ba. No measured shift was compared for Li.", "limits": "There is no silicon channel, gate metal or fixed charge, and the layer was put at the interface by hand. The potentials have no explicit long-range electrostatics. PET-MAD's energies favour large dipoles more than r²SCAN's do, so it probably exaggerates differences between layers. The slab's free faces can set its gap. The melt's height is fixed by an assumed volume for each oxide, which the added thickness mostly repeats.", "note": "This is one small glass. Its step scatters from glass to glass by 0.6 to 1.2 V, depending on the layer, so only the mean of many is a prediction. A state's shares are as the DFT code divides it among the atoms, and another division would give other shares.", "zero_of_the_shifts": "The blank only adds HfO₂ to HfO₂, which should shift nothing, yet its vacuum step lies 0.26 ± 0.05 V from that of the stack with no layer, for an unknown cause. So the zero of these shifts is unsure by about that much, and those from the blank were mostly more negative than the measured ones.", "threshold_shift_of_all_cells_V": {"mean": -1.077, "standard_error": 0.077, "cells": 126, "mean_from_the_stack_with_no_layer": -0.805}, "r2SCAN": {"vacuum_step_hafnia_less_silica_eV": -1.041, "slab_gap_eV": 4.126, "highest_filled_state_shares": {"O": 0.92, "Si": 0.03, "Hf": 0.0, "Li": 0.03, "Ba": 0.02}, "lowest_empty_state_shares": {"O": 0.39, "Si": 0.0, "Hf": 0.6, "Li": 0.0, "Ba": 0.0}, "threshold_shift_V": -0.235, "largest_force_left_eV_per_angstrom": 0.095, "dopants": {"Ba": {"effective_coordination_number": 4.58, "oxygen_bond_angstrom": 2.676, "share_of_its_oxygens_on_Si": 0.78, "share_of_its_oxygens_on_Hf": 0.56}, "Li": {"effective_coordination_number": 2.97, "oxygen_bond_angstrom": 1.906, "share_of_its_oxygens_on_Si": 0.93, "share_of_its_oxygens_on_Hf": 0.27}}, "Si_O_Si_bridges": 39, "oxygens_on_one_Si": 18, "O_O_bonds": 0}, "structure_from_the_learned_potentials": {"cell_angstrom": [10.5, 10.5, 28.0], "elements": "O O O O O O Si O Si Si Si O O O O O Si Si Si O O O O O O Si Si Si O O O Si O O O O Si O O O O Si O O O O Si Si O O Si Si O O Si O O O O O Si Si Si Si O O O Si O O O Si O O Hf O O Hf Hf Hf O O O Hf O O O O Hf O O O Hf O O Hf O O O O Hf O Hf O O Hf O O O O O O Hf Hf Hf O Hf Hf O O O Hf Hf O Hf O O O Hf O Hf O O O O O O O O Hf Hf O O Hf O Li Li Li Li O O Li Ba O Li O Ba", "tags": "0100011001001011101011011001110111101000011011110111000011000001101010102222111211211221221221212221112212222111221111111222111212112121212222111111111111111", "positions_angstrom": [[2.609, 7.785, 8.261], [6.68, 2.288, 11.539], [5.663, 5.964, 8.478], [4.306, 8.141, 6.312], [8.296, 1.01, 6.149], [8.925, 8.792, 11.052], [8.22, 10.27, 11.194], [8.242, 5.737, 7.473], [5.286, 4.387, 8.411], [9.558, 4.895, 12.152], [10.488, 8.053, 6.426], [6.395, 3.799, 7.402], [5.522, 4.603, 13.46], [2.153, 3.563, 5.692], [5.306, 3.811, 9.886], [1.062, 9.782, 9.647], [0.132, 5.812, 17.574], [8.825, 5.439, 5.986], [1.236, 8.19, 9.192], [3.838, 4.085, 7.749], [4.722, 1.216, 10.068], [5.295, 10.379, 12.73], [0.274, 1.742, 5.982], [9.882, 4.047, 10.68], [3.019, 6.259, 15.427], [6.728, 1.001, 6.479], [0.624, 3.317, 6.227], [5.487, 9.949, 15.406], [7.644, 6.865, 9.79], [9.399, 0.778, 10.641], [6.477, 1.127, 8.107], [5.74, 0.257, 9.255], [0.148, 5.473, 15.994], [6.74, 7.922, 12.169], [4.096, 2.89, 12.001], [6.797, 8.0, 7.496], [0.692, 3.604, 9.498], [1.538, 8.068, 5.908], [9.853, 0.628, 8.177], [2.889, 5.972, 6.237], [6.051, 10.086, 6.055], [5.452, 8.803, 12.864], [0.931, 1.999, 9.775], [4.785, 4.361, 5.332], [3.101, 5.406, 12.789], [1.889, 4.482, 9.98], [3.994, 4.086, 13.129], [0.113, 0.616, 9.571], [9.567, 6.902, 5.688], [8.058, 0.125, 12.713], [7.059, 4.357, 14.056], [8.008, 7.469, 11.228], [9.976, 4.324, 5.657], [4.895, 9.647, 8.377], [7.15, 6.618, 8.29], [6.222, 2.207, 5.495], [5.736, 8.578, 14.534], [1.503, 7.237, 10.43], [7.487, 4.775, 5.223], [0.604, 3.731, 7.781], [3.409, 4.463, 6.215], [5.507, 8.925, 7.058], [6.265, 3.812, 5.782], [5.274, 2.531, 10.9], [4.071, 8.072, 12.597], [0.049, 7.833, 8.078], [6.92, 10.16, 10.19], [2.859, 7.511, 6.677], [9.023, 6.427, 11.948], [9.984, 9.557, 6.077], [4.13, 0.334, 15.24], [9.77, 0.587, 6.57], [8.899, 3.5, 20.763], [1.906, 8.752, 20.77], [7.149, 10.165, 21.248], [3.649, 1.106, 22.777], [0.128, 4.608, 18.748], [3.641, 0.709, 17.317], [1.896, 3.086, 18.577], [5.401, 2.252, 22.351], [3.574, 4.646, 19.119], [9.138, 1.479, 17.074], [3.654, 8.797, 22.728], [0.292, 0.296, 16.719], [8.253, 4.21, 12.872], [1.902, 6.03, 20.96], [7.152, 6.356, 22.772], [9.226, 6.604, 17.885], [7.151, 4.915, 21.246], [1.902, 3.502, 20.765], [7.33, 5.558, 15.121], [5.404, 3.498, 20.764], [3.65, 10.164, 21.251], [6.918, 7.483, 17.952], [8.901, 8.749, 20.766], [7.336, 5.587, 17.194], [0.152, 6.356, 22.774], [5.4, 0.778, 20.962], [7.151, 1.107, 22.772], [0.253, 2.046, 19.04], [9.011, 2.94, 18.687], [1.423, 6.757, 17.959], [8.9, 2.253, 22.348], [3.652, 3.547, 22.722], [7.079, 4.746, 19.13], [1.903, 7.501, 22.352], [1.901, 0.779, 20.962], [0.15, 1.107, 22.775], [3.653, 6.354, 22.773], [7.203, 9.768, 19.136], [9.343, 9.268, 16.826], [2.207, 4.266, 16.882], [0.151, 10.166, 21.25], [3.651, 4.915, 21.246], [8.78, 8.587, 18.539], [3.864, 7.426, 18.451], [5.392, 3.328, 18.648], [3.502, 5.757, 17.359], [3.662, 2.108, 18.878], [1.9, 1.676, 17.009], [3.052, 3.401, 14.289], [5.402, 7.502, 22.348], [1.901, 2.252, 22.35], [0.15, 8.798, 22.726], [5.493, 8.662, 18.69], [5.175, 9.601, 16.988], [5.356, 4.917, 17.176], [8.901, 0.776, 20.96], [2.044, 8.578, 18.671], [5.399, 8.75, 20.763], [7.256, 1.939, 16.437], [2.092, 9.659, 17.062], [5.402, 6.027, 20.958], [8.344, 3.869, 16.998], [7.149, 8.798, 22.722], [7.122, 2.17, 18.647], [7.151, 3.549, 22.724], [7.04, 2.877, 14.7], [0.148, 3.549, 22.721], [0.151, 4.917, 21.247], [8.902, 7.502, 22.351], [8.902, 6.028, 20.96], [0.169, 9.448, 19.06], [1.735, 4.898, 14.824], [0.395, 0.1, 14.847], [4.088, 6.775, 13.953], [6.636, 1.204, 13.139], [2.5, 5.96, 9.224], [2.916, 7.203, 11.661], [5.27, 2.054, 16.983], [0.392, 4.894, 13.074], [1.65, 5.229, 11.616], [2.75, 0.642, 13.23], [3.686, 9.933, 19.107], [8.433, 2.578, 11.341], [6.91, 0.226, 15.419], [8.866, 8.935, 14.354]]}, "structure_after_r2SCAN": {"cell_angstrom": [10.5, 10.5, 28.0], "elements": "O O O O O O Si O Si Si Si O O O O O Si Si Si O O O O O O Si Si Si O O O Si O O O O Si O O O O Si O O O O Si Si O O Si Si O O Si O O O O O Si Si Si Si O O O Si O O O Si O O Hf O O Hf Hf Hf O O O Hf O O O O Hf O O O Hf O O Hf O O O O Hf O Hf O O Hf O O O O O O Hf Hf Hf O Hf Hf O O O Hf Hf O Hf O O O Hf O Hf O O O O O O O O Hf Hf O O Hf O Li Li Li Li O O Li Ba O Li O Ba", "tags": "0100011001001011101011011001110111101000011011110111000011000001101010102222111211211221221221212221112212222111221111111222111212112121212222111111111111111", "positions_angstrom": [[2.609, 7.785, 8.261], [6.751, 2.142, 11.468], [5.663, 5.964, 8.478], [4.306, 8.141, 6.312], [8.296, 1.01, 6.149], [9.063, 8.658, 10.932], [8.332, 10.127, 11.114], [8.242, 5.737, 7.473], [5.286, 4.387, 8.411], [9.741, 4.728, 12.06], [10.488, 8.053, 6.426], [6.395, 3.799, 7.402], [5.72, 4.282, 13.429], [2.153, 3.563, 5.692], [5.359, 3.749, 9.865], [1.136, 9.794, 9.577], [0.4, 5.242, 17.515], [8.825, 5.439, 5.986], [1.244, 8.191, 9.178], [3.838, 4.085, 7.749], [4.771, 1.116, 10.056], [5.375, 9.993, 12.585], [0.274, 1.742, 5.982], [9.993, 3.954, 10.566], [3.247, 5.863, 15.42], [6.728, 1.001, 6.479], [0.624, 3.317, 6.227], [5.664, 9.45, 15.222], [7.758, 6.718, 9.752], [9.491, 0.703, 10.636], [6.477, 1.127, 8.107], [5.809, 0.192, 9.242], [0.365, 4.992, 15.922], [6.931, 7.682, 12.082], [4.164, 2.715, 11.93], [6.797, 8.0, 7.496], [0.784, 3.574, 9.445], [1.538, 8.068, 5.908], [9.853, 0.628, 8.177], [2.889, 5.972, 6.237], [6.051, 10.086, 6.055], [5.538, 8.414, 12.668], [1.029, 1.966, 9.717], [4.785, 4.361, 5.332], [3.23, 5.065, 12.91], [2.004, 4.423, 9.944], [4.195, 3.778, 13.167], [0.181, 0.607, 9.531], [9.567, 6.902, 5.688], [8.168, -0.101, 12.646], [7.279, 3.976, 13.928], [8.205, 7.303, 11.156], [9.976, 4.324, 5.657], [4.895, 9.647, 8.377], [7.15, 6.618, 8.29], [6.222, 2.207, 5.495], [5.769, 8.089, 14.334], [1.466, 7.271, 10.436], [7.487, 4.775, 5.223], [0.604, 3.731, 7.781], [3.409, 4.463, 6.215], [5.507, 8.925, 7.058], [6.265, 3.812, 5.782], [5.353, 2.435, 10.829], [4.219, 7.608, 12.329], [0.049, 7.833, 8.078], [7.035, 10.056, 10.098], [2.859, 7.511, 6.677], [9.229, 6.28, 11.904], [9.984, 9.557, 6.077], [4.316, -0.162, 15.094], [9.77, 0.587, 6.57], [9.194, 2.81, 20.586], [2.201, 8.06, 20.593], [7.445, 9.474, 21.071], [3.945, 0.414, 22.6], [0.399, 3.987, 18.624], [3.892, 0.137, 17.154], [2.168, 2.496, 18.378], [5.696, 1.561, 22.174], [3.863, 4.017, 18.956], [9.338, 0.888, 16.824], [3.95, 8.106, 22.551], [0.562, -0.2, 16.587], [8.422, 3.986, 12.705], [2.198, 5.339, 20.783], [7.447, 5.665, 22.595], [9.492, 6.012, 17.859], [7.446, 4.224, 21.07], [2.197, 2.811, 20.589], [7.604, 5.115, 15.03], [5.699, 2.808, 20.587], [3.946, 9.473, 21.075], [7.187, 6.935, 17.719], [9.196, 8.058, 20.589], [7.622, 5.029, 17.075], [0.448, 5.665, 22.598], [5.695, 0.087, 20.786], [7.447, 0.416, 22.596], [0.523, 1.387, 18.712], [9.254, 2.312, 18.479], [1.687, 6.169, 17.908], [9.195, 1.562, 22.171], [3.948, 2.856, 22.545], [7.385, 4.093, 18.96], [2.199, 6.81, 22.175], [2.197, 0.088, 20.785], [0.446, 0.416, 22.598], [3.948, 5.663, 22.596], [7.497, 9.161, 18.965], [9.679, 8.691, 16.654], [2.446, 3.764, 16.754], [0.446, 9.475, 21.074], [3.947, 4.224, 21.069], [9.082, 8.008, 18.359], [4.16, 6.854, 18.296], [5.664, 2.714, 18.47], [3.821, 5.187, 17.256], [3.929, 1.504, 18.703], [2.207, 1.158, 16.773], [3.289, 2.992, 14.282], [5.697, 6.811, 22.171], [2.197, 1.561, 22.173], [0.446, 8.107, 22.549], [5.782, 8.104, 18.498], [5.427, 9.063, 16.803], [5.652, 4.342, 17.035], [9.196, 0.085, 20.783], [2.327, 7.998, 18.501], [5.695, 8.059, 20.586], [7.492, 1.439, 16.19], [2.339, 9.122, 16.915], [5.697, 5.336, 20.781], [8.613, 3.292, 16.807], [7.444, 8.107, 22.546], [7.383, 1.544, 18.419], [7.447, 2.858, 22.547], [7.267, 2.457, 14.474], [0.444, 2.858, 22.544], [0.446, 4.226, 21.071], [9.197, 6.811, 22.174], [9.197, 5.338, 20.784], [0.454, 8.857, 18.919], [1.966, 4.522, 14.781], [0.664, -0.331, 14.699], [4.306, 6.504, 13.916], [6.694, 0.905, 13.008], [2.53, 6.03, 9.366], [2.698, 6.936, 11.79], [5.526, 1.524, 16.779], [0.566, 4.605, 12.985], [1.989, 4.427, 11.728], [2.892, 0.365, 13.152], [3.975, 9.327, 18.937], [8.504, 2.478, 11.274], [7.092, -0.287, 15.198], [9.097, 8.609, 14.159]]}, "run_times": ["melt and quench of 2 cells with the learned potential PET-MAD, 64 runs (157 atoms): 1,957 to 4,808 s each on 4 vCPUs (AMD EPYC, Intel Xeon).", "r²SCAN relaxation, 126 runs (157 atoms): 85 to 944 s each on 16 vCPUs (AMD EPYC, Intel Xeon).", "HSE06 single point, 4 runs (157 atoms): 383 to 562 s each on 16 vCPUs (AMD EPYC)."]}